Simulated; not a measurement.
{"formula": "KPtAtO6", "space_group": "P312", "property": "electric field gradients and quadrupole couplings", "method": {"name": "r²SCAN", "program": "dft", "known_error": "In our tests on 74 crystals, 83 quadrupole couplings of various elements lay typically 10% from the measured ones, and within 25% four times in five, though small ones can be far off."}, "notes": ["The gradients are for atoms at rest. Vzz is the tensor's principal value of largest size. A coupling is the size of eQVzz/h, for the isotope's tabulated quadrupole moment Q (Stone, IAEA, INDC(NDS)-0833, 2021).", "Spin–orbit coupling is left out, which can move the gradients at and beside Pt and At. In our tests it moved some heavy elements' by next to nothing, and Bi's in Bi₂Se₃ by over half.", "We haven't compared a gradient at At with measurement, so the known error doesn't cover it.", "The remaining notes are on the crystal's structure and ground state.", "Nearly all the compounds of At from which the hull is built are copies of like elements' compounds, so a missing competing phase is likelier than usual.", "Spin–orbit coupling, left out unless a result names it, is strong in At. In our r²SCAN tests it raised four astatides' formation energies by 0.2 eV per At atom, lowered KAtF₄'s by as much, and narrowed the astatides' gaps by up to 0.9 eV.", "In our tests on compounds of Rh, Ir, Pd, Pt or Au with oxygen or a halogen, the gap in r²SCAN was typically 30 to 50% narrower than HSE06's, which may itself be too wide."], "structure": {"cell": {"a": 5.338, "c": 5.998}, "sites": [["K", "1a", 0, 0, 0], ["Pt", "1d", "1/3", "2/3", 0.5], ["At", "1f", "2/3", "1/3", 0.5], ["O", "6l", 0.0095, 0.3712, 0.6828]], "relaxed_in": "r²SCAN", "starting_structure": "a guess, made by putting other elements into another crystal's structure, with its cell estimated from like compounds, by learned potentials and a fit to DFT's volumes"}, "values": {"sites": {"K": {"Vzz_1e21_V_per_m2": -2.56, "asymmetry": 0.0, "Vzz_axis": "along c", "isotope": "39K", "quadrupole_coupling_size_MHz": 3.73, "highest_NQR_line_MHz": 1.86}, "Pt": {"Vzz_1e21_V_per_m2": null}, "At": {"Vzz_1e21_V_per_m2": 21.1, "asymmetry": 0.0}, "O": {"Vzz_1e21_V_per_m2": -14.9, "asymmetry": 0.61, "isotope": "17O", "quadrupole_coupling_size_MHz": 9.2, "highest_NQR_line_MHz": 2.6}}}, "ground_state": {"method": "r²SCAN", "program": "dft", "energy_above_hull_meV_per_atom": 77, "magnetic_order": "none"}, "notes_on_the_results": {"notes": ["In 10²¹ V/m², Vzz comes out as +3.29 (asymmetry 0.00) at Pt. That isn't given as a value, since it's what is left of large parts that cancel, on which our codes have disagreed."]}, "run_times": {"this_property": ["r²SCAN single point with electric field gradients (9 atoms, 7×7×7 k-mesh): 19 s on 4 vCPUs (Intel Xeon)."]}}